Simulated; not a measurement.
{"formula": "Cs3Nb2AsSe11", "space_group": "Cc", "property": "an insulator's quasiparticle gap, as photoemission measures it", "method": {"name": "G₀W₀, starting from the crystal as relaxed in r²SCAN+rVV10", "program": "dft", "settings": {"start": "r²SCAN"}, "as_run": ["G₀W₀ from r²SCAN, by the DFT code, on the structure that r²SCAN+rVV10 relaxed in the DFT code, with the screening's full dependence on frequency and without spin–orbit coupling or phonons."], "by_quantity": ["band gap, least direct gap: G₀W₀ from r²SCAN"], "in_general": "One step of many-body perturbation theory corrects a starting functional's band edges for screened exchange and correlation. Excitons, phonons and spin–orbit coupling, which usually lower absorption edges, are left out. Started from r²SCAN it averaged 0.1 eV above 24 simple solids' measured gaps, and started from HSE06 0.3, scattering by 0.2. From r²SCAN, shallow filled d levels left gaps too narrow, by 1.4 eV in CuCl and 0.5 in ZnO, probably partly because our basis is incomplete. The DFT code calculates the quasiparticle levels. Our own scripts extrapolate them in plane waves and k-points, interpolate the corrections onto the crystal's denser bands, and for heavy atoms may estimate spin–orbit coupling from its effect in r²SCAN."}, "notes": ["G₀W₀ from r²SCAN, by the DFT code, on the structure that r²SCAN+rVV10 relaxed in the DFT code, with the screening's full dependence on frequency and without spin–orbit coupling or phonons."], "structure": {"cell": {"a": 15.275, "b": 13.748, "c": 10.223, "beta": 98.51}, "sites": [["Cs", "4a", 0, 0.0682, 0], ["Cs", "4a", 0.1064, 0.4217, 0.7595], ["Cs", "4a", 0.2501, 0.0761, 0.6695], ["Nb", "4a", 0.1967, 0.2325, 0.2742], ["Nb", "4a", 0.3784, 0.2998, 0.0877], ["As", "4a", 0.4628, 0.1658, 0.8279], ["Se", "4a", 0.0268, 0.1659, 0.6712], ["Se", "4a", 0.0874, 0.31, 0.0856], ["Se", "4a", 0.1132, 0.3379, 0.4324], ["Se", "4a", 0.1305, 0.0868, 0.3299], ["Se", "4a", 0.2024, 0.2122, 0.0195], ["Se", "4a", 0.2929, 0.4608, 0.029], ["Se", "4a", 0.3005, 0.4055, 0.2478], ["Se", "4a", 0.3229, 0.2586, 0.4736], ["Se", "4a", 0.3638, 0.1716, 0.2918], ["Se", "4a", 0.3907, 0.1115, 0.013], ["Se", "4a", 0.3954, 0.3221, 0.8352]], "relaxed_in": "r²SCAN+rVV10", "starting_structure": "a measured one from the Crystallography Open Database"}, "values": {"band_gap_by_G₀W₀_from_r²SCAN_in_eV": 2.4, "least_direct_gap_by_G₀W₀_from_r²SCAN_in_eV": 2.5, "excess_of_the_least_direct_gap_over_the_band_gap_by_G₀W₀_from_r²SCAN_in_eV": 0.1}, "notes_on_the_results": {"notes": ["Band gap by G₀W₀: 2.40 eV, indirect, from Γ to the zone-boundary point k = (1, 0, −0.5). The least direct gap is 2.50 eV, at a point near k = (0.21, 0, 0.28). Here k is in the reciprocal axes of the conventional cell.", "In r²SCAN without rVV10, G₀W₀'s two edge states lie 1.43 eV apart. With bare exact exchange in place of r²SCAN's exchange and correlation they would lie 7.4 eV apart, so screening takes back 5.1 eV. The quasiparticles' weights Z are 0.75 at the top and 0.76 at the bottom.", "Convergence: 4 k-points, with the screening and the empty bands cut off at 100 eV, give an unconverged 2.33 eV. Extrapolating the mesh, from 2 and 4 points, changes that by +0.06 eV. Extrapolating the basis, by runs with harder PAW files and cutoffs of up to 260 eV on a coarser mesh, and by a remainder that is fitted to higher cutoffs in small cells, changes it by +0.01 eV. The numerical error is about ±0.07 eV, mostly from the basis.", "Spin–orbit coupling changes r²SCAN's gap by under 0.02 eV."], "on_the_method": {"caveats": ["The numerical error is about ±0.07 eV, mostly from the basis."], "uncertainty_of_the_calculation": {"band gap": "0.07 eV"}}}, "run_times": {"this_calculation": ["G₀W₀@r²SCAN quasiparticle energies with their ground state, 3 runs (34 atoms): from 24 s (1 k-point, 2,655 bands, 100 eV screening cutoff) to 1.9 min (1 k-point, 2,838 bands, 105 eV screening cutoff) on 16 vCPUs, summing to 3.1 min.", "G₀W₀@r²SCAN quasiparticle energies with their ground state, 3 runs (34 atoms): from 44 s (4 k-points, 2,655 bands, 100 eV screening cutoff) to 8.2 min (1 k-point, 10,350 bands, 260 eV screening cutoff) on 60 vCPUs (AMD EPYC), summing to 14 min.", "r²SCAN single point (34 atoms, 12 k-points): 27 s on 4 vCPUs (AMD EPYC).", "r²SCAN single point (34 atoms, 48 k-points): 45 s on 16 vCPUs (Intel Xeon).", "r²SCAN single point with band energies, 4 runs (34 atoms, 12 k-points): from 14 s (bands at 3 k-points) to 63 s (bands at 49 k-points) on 16 vCPUs, summing to 2.7 min.", "r²SCAN+SOC single point with band energies (34 atoms, 12 k-points, with a search for the band edges over many further k-points): 2.4 min on 16 vCPUs (Intel Xeon).", "Together these used 16 vCPU-hours."]}}